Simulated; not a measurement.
{"material": "amorphous SiO₂/largely crystalline HfO₂ with an oxide layer of 75% Mo and 25% Ba", "family": "dipole layers between amorphous silica and largely crystalline hafnia", "design": {"dopant": "Mo", "codopant": "Ba", "share": 25}, "added_cations_1e14_per_cm2": {"Ba": 1.81, "Mo": 5.44}, "method": "Learned potentials made this structure. NEP89 quenched the two films, and PET-MAD relaxed them, and then, with every mass set to 25 u, melted the middle of the stack at 5000 K, held it at 3200 K for 4.5 ps, cooled it to 1400 K in 9 ps and then to 100 K, and relaxed it. r²SCAN at 500 eV (PAW, Γ point, dipole correction) then relaxed it for up to 12 steps, towards 0.12 eV/Å. Atoms tagged 0 stayed where the potentials put them, and those tagged 2 moved as one body. The undoped stacks' and crystalline oxides' values were calculated beforehand in the DFT code, with the same PAW files. A threshold shift is the vacuum step of a blank, which is the same stack with a layer of HfO₂, less this stack's.", "check_against_measurements": "This method missed its check: for six elements, differences between mean shifts were 0.32 V off, where 0.25 was allowed and predicting no change gives 0.44. That supports a large change's direction, and not its size. The other quantities are unchecked. No measured shift was compared for Ba. No measured shift was compared for Mo.", "limits": "There is no silicon channel, gate metal or fixed charge, and the layer was put at the interface by hand. The potentials have no explicit long-range electrostatics. PET-MAD's energies favour large dipoles more than r²SCAN's do, so it probably exaggerates differences between layers. The slab's free faces can set its gap. The melt's height is fixed by an assumed volume for each oxide, which the added thickness mostly repeats.", "note": "This is one small glass. Its step scatters from glass to glass by 0.6 to 1.2 V, depending on the layer, so only the mean of many is a prediction. A state's shares are as the DFT code divides it among the atoms, and another division would give other shares.", "zero_of_the_shifts": "The blank only adds HfO₂ to HfO₂, which should shift nothing, yet its vacuum step lies 0.26 ± 0.05 V from that of the stack with no layer, for an unknown cause. So the zero of these shifts is unsure by about that much, and those from the blank were mostly more negative than the measured ones.", "threshold_shift_of_all_cells_V": {"mean": -0.727, "standard_error": 0.089, "cells": 125, "mean_from_the_stack_with_no_layer": -0.458}, "r2SCAN": {"vacuum_step_hafnia_less_silica_eV": 0.652, "slab_gap_eV": 2.435, "highest_filled_state_shares": {"Si": 0.03, "O": 0.93, "Hf": 0.0, "Mo": 0.0, "Ba": 0.03}, "lowest_empty_state_shares": {"Si": 0.0, "O": 0.39, "Hf": 0.04, "Mo": 0.56, "Ba": 0.0}, "threshold_shift_V": -1.049, "largest_force_left_eV_per_angstrom": 0.113, "dopants": {"Ba": {"effective_coordination_number": 4.84, "oxygen_bond_angstrom": 2.652, "share_of_its_oxygens_on_Si": 0.77, "share_of_its_oxygens_on_Hf": 0.62}, "Mo": {"effective_coordination_number": 4.23, "oxygen_bond_angstrom": 1.821, "share_of_its_oxygens_on_Si": 0.07, "share_of_its_oxygens_on_Hf": 0.75}}, "Si_O_Si_bridges": 41, "oxygens_on_one_Si": 14, "O_O_bonds": 0}, "structure_from_the_learned_potentials": {"cell_angstrom": [10.5, 10.5, 32.0], "elements": "Si O O Si Si Si Si O O Si Si O Si O O O O O O Si O O Si O O O O Si O Si O Si O O O O O O Si O O O Si O Si O Si Si O Si O Si Si O O Si O O O O O O O Si O Si O O O O O O O O O O Hf O O O O O O Hf Hf O Hf Hf Hf Hf O Hf O O Hf Hf Hf O O O O O O Hf Hf O O O O O O O Hf O O Hf O O O O O Hf O Hf O O O O O O O Hf O Hf O Hf Hf O O O Hf O Hf Hf O O O O Mo O O O O O O O Mo O Ba O O O Mo Mo Mo Mo O O O Ba O O", "tags": "1110011111001010100011011001101010001010101110000111001010011011011101011112112112111111121112112111212211211121221112212111221212211211211122111111111111111111111111111111", "positions_angstrom": [[1.483, 1.704, 14.214], [4.178, 4.75, 10.808], [3.398, 8.862, 12.343], [3.596, 3.694, 6.861], [5.059, 10.08, 8.681], [7.571, 5.36, 13.055], [10.208, 4.19, 13.33], [8.953, 0.124, 12.274], [0.608, 9.014, 11.644], [2.631, 6.285, 13.867], [6.963, 6.134, 8.449], [6.933, 4.547, 8.739], [9.687, 9.713, 11.231], [4.485, 0.013, 5.471], [2.423, 1.642, 12.88], [4.47, 0.942, 7.985], [0.187, 2.723, 13.904], [0.477, 1.61, 8.128], [4.698, 9.013, 7.534], [1.615, 8.083, 7.32], [2.15, 2.218, 15.59], [10.404, 5.85, 9.579], [4.222, 6.594, 6.814], [8.987, 3.819, 10.27], [6.283, 4.847, 12.276], [10.227, 4.294, 7.47], [6.672, 10.283, 8.848], [4.704, 9.532, 11.724], [10.181, 8.273, 14.232], [5.058, 1.201, 6.468], [1.648, 6.7, 12.676], [3.952, 9.093, 6.07], [10.051, 0.106, 9.92], [4.401, 7.62, 5.534], [2.312, 8.982, 6.111], [0.42, 6.954, 7.248], [8.604, 4.109, 12.975], [8.428, 6.353, 7.746], [4.512, 3.391, 9.922], [5.656, 6.439, 7.557], [0.984, 0.17, 14.32], [4.059, 3.789, 8.409], [3.853, 1.846, 12.196], [3.656, 2.191, 10.598], [7.527, 3.373, 9.65], [4.502, 2.638, 6.017], [7.608, 0.792, 7.949], [0.862, 3.185, 7.945], [8.03, 2.126, 8.82], [7.349, 7.778, 11.166], [6.466, 3.128, 15.219], [0.048, 4.362, 10.32], [9.959, 5.845, 7.987], [2.048, 3.235, 6.845], [6.105, 8.668, 11.769], [10.395, 0.1, 8.382], [6.813, 6.962, 9.836], [1.39, 3.783, 9.372], [3.802, 5.15, 6.213], [4.384, 9.626, 10.065], [4.857, 0.561, 12.292], [8.996, 0.065, 7.52], [10.225, 5.431, 14.333], [4.707, 4.67, 12.375], [0.916, 9.347, 8.121], [0.257, 9.676, 17.748], [6.07, 2.926, 10.279], [8.634, 8.578, 10.657], [6.688, 1.162, 6.633], [0.477, 4.357, 11.86], [2.917, 7.122, 7.729], [7.912, 6.756, 12.322], [8.876, 4.78, 21.795], [3.006, 9.952, 20.252], [2.419, 7.17, 19.489], [6.798, 0.268, 26.529], [8.033, 3.178, 20.639], [8.175, 0.519, 19.897], [8.728, 6.045, 24.889], [7.243, 5.612, 14.657], [7.224, 6.615, 21.055], [9.992, 4.004, 24.148], [0.711, 5.498, 16.755], [10.226, 0.643, 20.449], [6.691, 6.281, 19.151], [6.241, 7.642, 17.733], [2.28, 1.696, 17.769], [2.82, 1.66, 21.074], [0.246, 2.416, 23.173], [5.325, 5.845, 25.398], [9.153, 7.433, 22.646], [5.552, 2.277, 23.479], [1.34, 1.563, 19.612], [3.638, 9.436, 25.357], [7.176, 10.417, 21.736], [10.4, 5.936, 23.588], [7.664, 7.623, 24.183], [3.328, 5.681, 21.682], [8.649, 5.643, 16.818], [0.141, 9.56, 19.366], [6.71, 4.846, 26.373], [2.288, 4.808, 14.606], [0.43, 7.546, 24.653], [5.558, 9.887, 25.338], [9.894, 6.99, 15.682], [6.529, 8.563, 22.574], [7.472, 2.711, 24.439], [6.231, 6.127, 23.599], [8.861, 7.384, 19.456], [3.809, 7.751, 23.155], [2.05, 2.508, 24.274], [5.774, 10.188, 20.271], [2.802, 0.58, 24.101], [6.123, 7.915, 25.509], [5.474, 4.986, 20.023], [5.258, 6.998, 22.051], [9.161, 9.985, 21.955], [6.443, 0.3, 23.722], [4.684, 4.132, 24.376], [2.838, 4.465, 19.376], [3.571, 6.576, 25.901], [2.982, 4.138, 23.231], [8.25, 4.93, 19.389], [1.422, 8.807, 13.518], [8.606, 9.302, 24.8], [9.95, 0.836, 24.244], [1.06, 3.295, 17.584], [8.962, 2.432, 26.478], [0.571, 6.465, 21.639], [1.898, 5.671, 23.866], [4.518, 1.322, 24.925], [8.023, 1.341, 18.066], [9.443, 2.213, 21.692], [8.24, 0.96, 25.359], [1.16, 0.698, 22.154], [10.218, 9.373, 23.598], [8.364, 4.087, 25.574], [6.771, 1.977, 21.803], [3.867, 0.592, 22.486], [6.639, 2.618, 19.014], [2.521, 7.703, 24.656], [1.516, 9.635, 24.405], [4.832, 3.533, 18.828], [9.862, 4.38, 17.993], [8.451, 3.132, 16.815], [7.988, 8.298, 15.758], [9.568, 0.277, 17.333], [3.672, 3.259, 17.163], [7.198, 4.388, 16.09], [2.462, 7.556, 14.829], [4.226, 3.011, 22.029], [0.188, 5.352, 19.634], [6.063, 4.812, 17.423], [3.838, 1.834, 19.286], [4.09, 5.885, 13.219], [4.449, 3.174, 12.921], [4.43, 9.298, 19.518], [5.362, 8.82, 15.167], [2.377, 7.287, 10.508], [1.655, 10.398, 17.338], [4.475, 9.631, 17.825], [6.846, 0.169, 16.85], [6.464, 8.894, 16.44], [9.233, 6.352, 20.811], [2.294, 4.494, 16.418], [2.06, 5.752, 20.316], [4.984, 7.606, 20.064], [0.052, 8.254, 17.041], [3.335, 5.725, 16.887], [8.792, 0.386, 14.553], [1.63, 3.346, 21.855], [9.374, 2.606, 19.154]]}, "structure_after_r2SCAN": {"cell_angstrom": [10.5, 10.5, 32.0], "elements": "Si O O Si Si Si Si O O Si Si O Si O O O O O O Si O O Si O O O O Si O Si O Si O O O O O O Si O O O Si O Si O Si Si O Si O Si Si O O Si O O O O O O O Si O Si O O O O O O O O O O Hf O O O O O O Hf Hf O Hf Hf Hf Hf O Hf O O Hf Hf Hf O O O O O O Hf Hf O O O O O O O Hf O O Hf O O O O O Hf O Hf O O O O O O O Hf O Hf O Hf Hf O O O Hf O Hf Hf O O O O Mo O O O O O O O Mo O Ba O O O Mo Mo Mo Mo O O O Ba O O", "tags": "1110011111001010100011011001101010001010101110000111001010011011011101011112112112111111121112112111212211211121221112212111221212211211211122111111111111111111111111111111", "positions_angstrom": [[1.604, 1.697, 14.246], [4.276, 4.781, 10.816], [3.479, 8.867, 12.358], [3.596, 3.694, 6.861], [5.059, 10.08, 8.681], [7.678, 5.37, 13.106], [10.338, 4.191, 13.35], [9.055, 0.016, 12.349], [0.681, 8.943, 11.674], [2.814, 6.257, 13.937], [6.963, 6.134, 8.449], [6.933, 4.547, 8.739], [9.766, 9.659, 11.25], [4.485, 0.013, 5.471], [2.536, 1.679, 12.913], [4.47, 0.942, 7.985], [0.322, 2.724, 13.914], [0.477, 1.61, 8.128], [4.698, 9.013, 7.534], [1.615, 8.083, 7.32], [2.252, 2.175, 15.638], [10.408, 5.848, 9.578], [4.222, 6.594, 6.814], [9.002, 3.82, 10.277], [6.426, 4.829, 12.271], [10.227, 4.294, 7.47], [6.672, 10.283, 8.848], [4.768, 9.536, 11.707], [10.347, 8.229, 14.351], [5.058, 1.201, 6.468], [1.814, 6.648, 12.743], [3.952, 9.093, 6.07], [10.1, 0.078, 9.936], [4.401, 7.62, 5.534], [2.312, 8.982, 6.111], [0.42, 6.954, 7.248], [8.738, 4.147, 12.996], [8.428, 6.353, 7.746], [4.541, 3.412, 9.92], [5.656, 6.439, 7.557], [1.135, 0.145, 14.307], [4.059, 3.789, 8.409], [3.937, 1.868, 12.186], [3.675, 2.226, 10.604], [7.542, 3.378, 9.654], [4.502, 2.638, 6.017], [7.608, 0.792, 7.949], [0.862, 3.185, 7.945], [8.03, 2.126, 8.82], [7.409, 7.766, 11.171], [6.7, 3.025, 15.242], [0.063, 4.365, 10.326], [9.959, 5.845, 7.987], [2.048, 3.235, 6.845], [6.168, 8.68, 11.738], [10.395, 0.1, 8.382], [6.838, 6.946, 9.851], [1.39, 3.783, 9.372], [3.802, 5.15, 6.213], [4.397, 9.607, 10.061], [4.921, 0.57, 12.244], [8.996, 0.065, 7.52], [10.406, 5.406, 14.378], [4.848, 4.675, 12.373], [0.916, 9.347, 8.121], [0.479, 9.56, 17.857], [6.088, 2.92, 10.275], [8.706, 8.541, 10.643], [6.688, 1.162, 6.633], [0.547, 4.374, 11.848], [2.917, 7.122, 7.729], [7.963, 6.786, 12.369], [9.005, 4.625, 21.892], [3.23, 9.809, 20.351], [2.594, 6.929, 19.62], [7.03, 0.128, 26.642], [8.232, 3.002, 20.727], [8.399, 0.426, 20.017], [8.96, 5.905, 25.002], [7.377, 5.564, 14.713], [7.436, 6.488, 21.147], [10.224, 3.864, 24.26], [0.866, 5.382, 16.829], [10.465, 0.525, 20.564], [6.924, 6.133, 19.257], [6.473, 7.512, 17.856], [2.483, 1.596, 17.867], [3.067, 1.541, 21.166], [0.469, 2.279, 23.286], [5.558, 5.705, 25.511], [9.397, 7.279, 22.751], [5.78, 2.14, 23.595], [1.571, 1.447, 19.708], [3.871, 9.296, 25.47], [7.405, 10.272, 21.847], [10.637, 5.797, 23.725], [7.897, 7.483, 24.295], [3.576, 5.525, 21.804], [8.823, 5.532, 16.896], [0.365, 9.446, 19.471], [6.943, 4.706, 26.485], [2.514, 4.796, 14.704], [0.663, 7.406, 24.765], [5.79, 9.747, 25.451], [10.063, 6.909, 15.797], [6.76, 8.427, 22.69], [7.704, 2.571, 24.552], [6.457, 5.99, 23.699], [9.113, 7.201, 19.577], [4.039, 7.612, 23.27], [2.282, 2.368, 24.386], [6.006, 10.03, 20.372], [3.035, 0.44, 24.214], [6.356, 7.775, 25.622], [5.695, 4.834, 20.089], [5.488, 6.871, 22.162], [9.389, 9.866, 22.081], [6.676, 0.16, 23.834], [4.916, 3.992, 24.488], [3.062, 4.228, 19.538], [3.804, 6.436, 26.013], [3.211, 3.992, 23.368], [8.456, 4.774, 19.477], [1.547, 8.754, 13.555], [8.839, 9.162, 24.913], [10.183, 0.696, 24.357], [1.28, 3.209, 17.695], [9.195, 2.292, 26.591], [0.788, 6.245, 21.763], [2.131, 5.531, 23.979], [4.751, 1.182, 25.038], [8.235, 1.217, 18.165], [9.682, 2.103, 21.789], [8.473, 0.82, 25.472], [1.398, 0.581, 22.246], [10.449, 9.233, 23.716], [8.597, 3.947, 25.686], [7.002, 1.825, 21.921], [4.105, 0.469, 22.595], [6.84, 2.463, 19.105], [2.754, 7.563, 24.769], [1.749, 9.495, 24.518], [5.05, 3.404, 18.889], [10.054, 4.249, 18.088], [8.634, 3.026, 16.904], [8.196, 8.184, 15.897], [9.776, 0.138, 17.437], [3.85, 3.15, 17.22], [7.397, 4.285, 16.138], [2.648, 7.552, 14.866], [4.455, 2.88, 22.14], [0.39, 5.124, 19.769], [6.25, 4.658, 17.478], [4.067, 1.689, 19.36], [4.266, 5.877, 13.257], [4.583, 3.176, 12.897], [4.655, 9.163, 19.612], [5.58, 8.671, 15.273], [2.438, 7.266, 10.535], [1.865, 10.298, 17.423], [4.71, 9.485, 17.911], [7.052, 0.043, 16.944], [6.654, 8.772, 16.565], [9.456, 6.152, 20.926], [2.472, 4.41, 16.513], [2.274, 5.522, 20.473], [5.161, 7.469, 20.167], [0.281, 8.134, 17.148], [3.475, 5.64, 17.052], [9.004, 0.202, 14.673], [1.859, 3.224, 21.978], [9.587, 2.47, 19.232]]}, "run_times": ["melt and quench of 2 cells with the learned potential PET-MAD, 64 runs (172 atoms): 2,215 to 5,011 s each on 4 vCPUs (AMD EPYC, Intel Xeon).", "r²SCAN relaxation, 128 runs (172 atoms): 112 to 2,247 s each on 16 vCPUs (AMD EPYC, Intel Xeon).", "HSE06 single point, 4 runs (172 atoms): 556 to 752 s each on 16 vCPUs (AMD EPYC, Intel Xeon)."]}